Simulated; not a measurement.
{"material": "amorphous La₀.₇Zr₀.₃O₁.₆₅ on 4H-SiC", "family": "amorphous insulators on GaN and silicon carbide", "design": {"channel": "4H-SiC", "host": "La", "guest": "Zr", "share": 0.3, "nitrogen": 0}, "what": "one cell of amorphous La₀.₇Zr₀.₃O₁.₆₅", "formula": "La26Zr11O61", "method": "Quenched from the melt with the learned potential PET-MAD, which also gave the vibrations, and relaxed with its cell in r²SCAN (our DFT code). The gap with vibrations is from one snapshot, so its difference from the gap at rest is noisy. A gap is at Γ. It passes over one filled level for every 20 anions, and up to as many empty ones that are spread over fewer than ten atoms. The optical permittivity is from r²SCAN in VASP.", "check_against_measurements": {"summary": "Barriers for holes were compared with 18 photoemission values from three groups, mostly of simple oxides on GaN. A change of insulator within one group's values was 0.63 eV off, against 1.03 eV for predicting no change, but among the metal oxides alone it was hardly better than predicting no change. Barriers for electrons failed the same check (1.6 eV off, no better than no change), and oxynitrides, the interface's own dipole and the other properties are unchecked.", "properties": {"barrier for holes": {"bar": "missed, with an error in a change of 0.63 eV, where 0.5 was allowed and predicting no change gives 1.03", "least_change_taken_as_resolved": "0.65 eV"}}, "failed": {"barrier for electrons": "an error in a change of 1.63 eV, against a bar of 0.50 and 1.60 for predicting no change"}}, "known_limit": "Against 12 measured cases on GaN and SiC, ten of this method's conduction edges were within about 0.8 eV, as often high as low. MgO's was about 3 eV too low, and that of an oxide of Al and Ti 1.5 eV too high. So a change in the barrier for electrons between insulators was no better than predicting none.", "caveats": ["By our own rule, a cell is partly crystallised if its cations' strongest Bragg peak is over half a perfect crystal's. Glassy ones have 0.15 to 0.4 of it, and some lie between.", "The hybrid's gaps of these glasses can miss those of real films by about 2 eV either way. Silica's is 9.9 eV against a measured 8.9 (Afanas'ev and Stesmans, 2000), and MgO's barriers on GaN are 2.3 eV for holes and 0.1 for electrons, against a measured 1.2 and 2.8 (Supardan and colleagues, 2019)."], "quench_ps": 13.8, "partly_crystallised": false, "density_g_cm3": 5.894, "optical_permittivity_zz": 4.271, "gap_ev": {"r2scan": 4.119, "hse06": 5.15, "dielectric_dependent_pbe0": 5.756, "dielectric_dependent_pbe0_with_vibrations": 5.395}, "cations": {"La": {"anions_around": 6.769, "median_bond_angstrom": 2.482}, "Zr": {"anions_around": 5.818, "median_bond_angstrom": 2.118}}, "largest_force_left_ev_angstrom": 0.03, "structure_from_learned_potential": {"lattice_angstrom": [[11.597, 0.0, 0.0], [0.0, 11.597, 0.0], [0.0, 0.0, 11.597]], "sites_fractional": [["O", 0.032, 0.2916, 0.6815], ["Zr", 0.7898, 0.1217, 0.6162], ["O", 0.7419, 0.9659, 0.1701], ["O", 0.9144, 0.7772, 0.1171], ["La", 0.6522, 0.4457, 0.1621], ["Zr", 0.9025, 0.4069, 0.6688], ["O", 0.9072, 0.1325, 0.4906], ["La", 0.54, 0.9774, 0.886], ["O", 0.2238, 0.2255, 0.154], ["O", 0.4431, 0.3817, 0.2136], ["La", 0.7143, 0.7532, 0.0791], ["O", 0.2955, 0.3896, 0.9504], ["O", 0.9334, 0.0674, 0.7201], ["O", 0.806, 0.2592, 0.9658], ["O", 0.2418, 0.4484, 0.5586], ["La", 0.278, 0.263, 0.3596], ["La", 0.1193, 0.7593, 0.0231], ["La", 0.1396, 0.8031, 0.3404], ["O", 0.9542, 0.4327, 0.2487], ["La", 0.6452, 0.6623, 0.7546], ["O", 0.6401, 0.8431, 0.3946], ["O", 0.778, 0.9464, 0.5919], ["Zr", 0.6626, 0.2616, 0.8517], ["La", 0.8828, 0.2598, 0.3461], ["O", 0.8799, 0.4191, 0.5049], ["O", 0.7072, 0.2452, 0.2083], ["O", 0.2578, 0.6016, 0.7441], ["O", 0.5455, 0.8721, 0.0689], ["O", 0.0377, 0.5811, 0.0754], ["Zr", 0.4134, 0.753, 0.0676], ["Zr", 0.9238, 0.9451, 0.1851], ["O", 0.5332, 0.3316, 0.753], ["La", 0.0792, 0.4799, 0.4401], ["O", 0.284, 0.634, 0.1104], ["O", 0.433, 0.1232, 0.2219], ["O", 0.3642, 0.078, 0.9532], ["O", 0.9586, 0.7725, 0.6301], ["O", 0.1565, 0.9518, 0.4482], ["O", 0.7847, 0.7167, 0.8948], ["Zr", 0.2469, 0.0063, 0.8349], ["La", 0.308, 0.9072, 0.5591], ["La", 0.9097, 0.5584, 0.9076], ["La", 0.0877, 0.1212, 0.568], ["O", 0.3797, 0.5871, 0.3964], ["O", 0.3598, 0.8556, 0.2208], ["O", 0.6514, 0.8583, 0.7712], ["Zr", 0.3618, 0.5337, 0.2365], ["O", 0.1817, 0.8792, 0.7209], ["La", 0.1797, 0.3971, 0.7606], ["La", 0.4397, 0.4953, 0.8638], ["O", 0.2209, 0.1558, 0.7543], ["O", 0.7727, 0.4964, 0.7562], ["O", 0.8477, 0.0182, 0.9599], ["O", 0.5713, 0.3807, 0.977], ["O", 0.0269, 0.7307, 0.8553], ["O", 0.6326, 0.4446, 0.3692], ["O", 0.6322, 0.1133, 0.7419], ["La", 0.4207, 0.2503, 0.0512], ["La", 0.6312, 0.4159, 0.5704], ["O", 0.6961, 0.6592, 0.5604], ["O", 0.026, 0.534, 0.6977], ["O", 0.5026, 0.0478, 0.4678], ["La", 0.5803, 0.6526, 0.3937], ["O", 0.2112, 0.453, 0.2779], ["O", 0.5139, 0.6289, 0.183], ["Zr", 0.7636, 0.1287, 0.0788], ["O", 0.4614, 0.3144, 0.4987], ["La", 0.426, 0.1828, 0.6443], ["Zr", 0.105, 0.7115, 0.6961], ["O", 0.0015, 0.6545, 0.3557], ["O", 0.9198, 0.1252, 0.1741], ["O", 0.0874, 0.2751, 0.4103], ["O", 0.795, 0.5539, 0.0749], ["O", 0.7629, 0.6583, 0.2774], ["Zr", 0.915, 0.5992, 0.2095], ["O", 0.4063, 0.9844, 0.7253], ["La", 0.2549, 0.0255, 0.1233], ["O", 0.1194, 0.0242, 0.9481], ["La", 0.9779, 0.1722, 0.8798], ["O", 0.7968, 0.27, 0.7272], ["O", 0.944, 0.8967, 0.3412], ["O", 0.3023, 0.8498, 0.972], ["O", 0.4858, 0.5436, 0.662], ["O", 0.2808, 0.1418, 0.5167], ["La", 0.8657, 0.8833, 0.7881], ["La", 0.5363, 0.9521, 0.2629], ["Zr", 0.3392, 0.5969, 0.5787], ["La", 0.5855, 0.9086, 0.581], ["O", 0.5072, 0.6698, 0.9361], ["La", 0.1193, 0.3911, 0.0975], ["O", 0.1971, 0.7081, 0.537], ["O", 0.0365, 0.3784, 0.91], ["O", 0.4414, 0.755, 0.5526], ["O", 0.6068, 0.1449, 0.9814], ["La", 0.5622, 0.2284, 0.3576], ["O", 0.1016, 0.9068, 0.1676], ["La", 0.8411, 0.7778, 0.4637], ["O", 0.7012, 0.2291, 0.5027]]}, "structure_after_r2scan": {"lattice_angstrom": [[11.96, 0.341, 0.28], [0.341, 11.63, 0.014], [0.28, 0.014, 11.34]], "sites_fractional": [["O", 0.0176, 0.2881, 0.6938], ["Zr", 0.7894, 0.119, 0.6056], ["O", 0.7407, 0.9736, 0.1746], ["O", 0.9182, 0.7785, 0.1224], ["La", 0.6507, 0.4499, 0.144], ["Zr", 0.893, 0.4068, 0.6717], ["O", 0.9132, 0.1378, 0.4845], ["La", 0.5356, 0.9799, 0.8894], ["O", 0.2309, 0.2263, 0.1606], ["O", 0.448, 0.3833, 0.2073], ["La", 0.7254, 0.7646, 0.0972], ["O", 0.2898, 0.3873, 0.9445], ["O", 0.9179, 0.0718, 0.7217], ["O", 0.8007, 0.2416, 0.9407], ["O", 0.2454, 0.4445, 0.5567], ["La", 0.2845, 0.2717, 0.3661], ["La", 0.1288, 0.7605, 0.0192], ["La", 0.123, 0.8061, 0.3528], ["O", 0.9672, 0.4337, 0.2522], ["La", 0.6495, 0.6593, 0.7742], ["O", 0.632, 0.8382, 0.3858], ["O", 0.774, 0.9483, 0.5842], ["Zr", 0.6543, 0.2562, 0.8453], ["La", 0.8805, 0.2689, 0.3411], ["O", 0.8762, 0.4243, 0.5044], ["O", 0.7145, 0.2549, 0.1961], ["O", 0.2505, 0.5957, 0.7449], ["O", 0.5496, 0.8658, 0.0661], ["O", 0.0467, 0.5854, 0.0755], ["Zr", 0.4188, 0.7548, 0.0704], ["Zr", 0.9266, 0.9483, 0.18], ["O", 0.5189, 0.323, 0.7507], ["La", 0.0749, 0.4795, 0.4478], ["O", 0.2915, 0.6435, 0.1138], ["O", 0.4341, 0.1303, 0.2259], ["O", 0.3582, 0.0806, 0.955], ["O", 0.9687, 0.7786, 0.622], ["O", 0.1601, 0.9597, 0.4461], ["O", 0.7865, 0.7227, 0.9035], ["Zr", 0.2502, 1.0, 0.8389], ["La", 0.3119, 0.908, 0.5512], ["La", 0.9212, 0.5669, 0.9095], ["La", 0.0861, 0.1253, 0.5643], ["O", 0.3926, 0.5753, 0.3998], ["O", 0.3627, 0.8643, 0.2228], ["O", 0.652, 0.857, 0.7779], ["Zr", 0.3654, 0.5357, 0.2375], ["O", 0.1876, 0.874, 0.7252], ["La", 0.1693, 0.3901, 0.7593], ["La", 0.4263, 0.496, 0.8551], ["O", 0.2021, 0.1472, 0.7608], ["O", 0.7826, 0.5032, 0.7775], ["O", 0.8635, 0.0035, 0.9699], ["O", 0.5693, 0.3795, 0.9677], ["O", 0.0265, 0.7365, 0.8559], ["O", 0.6362, 0.44, 0.3609], ["O", 0.6331, 0.1094, 0.7397], ["La", 0.4172, 0.2493, 0.0499], ["La", 0.6242, 0.3992, 0.5681], ["O", 0.6887, 0.6839, 0.5722], ["O", 0.0214, 0.5277, 0.6927], ["O", 0.5011, 0.0438, 0.4728], ["La", 0.5815, 0.6482, 0.4008], ["O", 0.2186, 0.4633, 0.2825], ["O", 0.5157, 0.6291, 0.1853], ["Zr", 0.7632, 0.1259, 0.0736], ["O", 0.4662, 0.3082, 0.4955], ["La", 0.4249, 0.175, 0.6398], ["Zr", 0.1077, 0.7187, 0.6938], ["O", 0.9975, 0.6536, 0.3604], ["O", 0.9167, 0.1267, 0.1661], ["O", 0.0925, 0.2797, 0.416], ["O", 0.805, 0.5544, 0.0835], ["O", 0.7711, 0.663, 0.289], ["Zr", 0.9202, 0.5982, 0.2127], ["O", 0.4067, 0.9793, 0.7244], ["La", 0.25, 0.0245, 0.1334], ["O", 0.1237, 0.019, 0.9589], ["La", 0.9885, 0.1635, 0.8847], ["O", 0.7646, 0.2869, 0.6968], ["O", 0.9383, 0.9024, 0.3432], ["O", 0.3086, 0.854, 0.9746], ["O", 0.4851, 0.5434, 0.6545], ["O", 0.2804, 0.1445, 0.5197], ["La", 0.8597, 0.8851, 0.7895], ["La", 0.5284, 0.954, 0.2664], ["Zr", 0.3377, 0.591, 0.5752], ["La", 0.5875, 0.8993, 0.5841], ["O", 0.4967, 0.6627, 0.9292], ["La", 0.1287, 0.3932, 0.1004], ["O", 0.2028, 0.708, 0.5314], ["O", 0.038, 0.3717, 0.9231], ["O", 0.4363, 0.7535, 0.5437], ["O", 0.6066, 0.1398, 0.9859], ["La", 0.5683, 0.2295, 0.3423], ["O", 0.1008, 0.9017, 0.1688], ["La", 0.8364, 0.7751, 0.4617], ["O", 0.704, 0.2182, 0.4801]]}, "run_times": ["r²SCAN and HSE06 on the channel's crystal in our DFT code (8 atoms): 8 s on 16 vCPUs (Intel Xeon).", "melt, quench and vibrations of the glass with PET-MAD, 6 runs (98 atoms): 1,840 to 1,894 s each on 4 vCPUs (AMD EPYC).", "r²SCAN relaxation of the glass in our DFT code, 6 runs (98 atoms): 285 to 915 s each on 16 vCPUs (AMD EPYC, Intel Xeon).", "levels of the glass in our DFT code, once with HSE06 and twice with dielectric-dependent PBE0, 6 runs (98 atoms): 290 to 583 s each on 16 vCPUs (AMD EPYC).", "melt and quench of the insulator on the channel with PET-MAD, 10 runs (270 atoms): 706 to 1,372 s each on 16 vCPUs (AMD EPYC, Intel Xeon).", "r²SCAN relaxation of the stack in our DFT code, 10 runs (366 atoms): 257 to 674 s each on 16 vCPUs (Intel Xeon)."]}